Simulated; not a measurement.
{"fragment": "CHCNH2", "formula": "C2H3N", "face": "η₂-CuAl(001)", "about": "Part of a network of reactions for the thermal atomic layer deposition of CuAl on itself. The slab was cut from the crystal at rev-vdW-DF2's lattice (a = 12.064, b = 4.085, c = 6.914 Å), and is 11.3 Å thick, with its lowest 70% of atoms held and Al and Cu outermost. That cell is monoclinic, with β = 124.9°. In rev-vdW-DF2 it had the lowest surface energy of 43 endings of 6 low-index faces that aren't polar, each in its smallest cell, at chemical potentials midway between those of the film's equilibria with its two neighbouring solids. In rev-vdW-DF2's tests of this slab with Cl, CO and an adatom, a finer k-mesh than the energies' moved an energy of adsorption by up to 0.02 eV (1.6%), a wider cell (where the site was the same) by 0.01 eV (1.1%), and more held layers by 0.05 eV (3.6%), where the percentages are of those energies' mean size. The film is taken to be this form of the crystal, though it may grow in another, or be amorphous.", "method": "Plane-wave PAW DFT. rev-vdW-DF2 made the structures and vibrations, from starts that learned potentials proposed, and r²SCAN+rVV10, optB88-vdW and RPBE are single points on those structures. optB88-vdW is close kin to rev-vdW-DF2, so their agreement shows little, and RPBE has no dispersion, so it binds large fragments too weakly. A star marks what is adsorbed. Each fragment is alone in its cell on a clean face, where a film that grows is crowded and rough. Energies are electronic, with no zero-point energy unless they say so. The slab is Al60Cu55, with its lowest 80 atoms held, in a cell of 1.23 nm² by 27.5 Å, with a dipole correction. Its k-mesh is 2×2 shifted for structures and 3×3 shifted for energies, which are extrapolated from a Gaussian smearing of 0.2 eV. Each energy had a search for lower electronic states. rev-vdW-DF2's also tested for a magnet, and the other methods have spin only where it found one. Free molecules and solids were relaxed in rev-vdW-DF2 too, in cells and meshes of their own, and each method has one cutoff for them and the slab. Atoms count as bonded within 1.22 times the sum of their covalent radii plus 0.1 Å, and hollows of different stacking aren't told apart. Wavenumbers are with the slab held still, so by the reduced mass the stretch of a bond to one of its atoms is too low, by up to about half where that atom is much the lighter.", "search": "The learned potential PET-MAD relaxed 112 starts, which were made by docking it at random sites. It then tried 64 changes to the lowest. Another learned potential relaxed 144 more starts. DFT relaxed 5 of the proposed structures.", "known_errors": ["Against 9 binding energies of H, O and small molecules on Ru, Rh and Ir, derived from measurements, the mean absolute error was 0.33 eV (29% of the mean size) in rev-vdW-DF2, 0.49 (43%) in r²SCAN+rVV10, 0.33 (29%) in optB88-vdW and 0.29 (25%) in RPBE. In rev-vdW-DF2, all of them were too strong. RPBE's error is mostly that of NH₃ and two alkanes, which it binds too weakly or not at all. In rev-vdW-DF2, 7 differences between them of over 0.2 eV (0.61 on average) were 25% off, and 100% had the right sign. So rev-vdW-DF2 missed our pass mark (0.2 eV and 25%, with differences under 50% off and 85% right in sign). Trends between faces are barely tested. No measured case had a halogen, a precursor or a large ligand, or was on Mo or a compound.", "A random 75 early fragments were searched again, about three times as hard and from another seed. In rev-vdW-DF2 that found a state over 0.1 eV lower (3% of a mean formation energy) in 6 of them, by at most 0.8 eV. The larger ones among them had had about 50 to 65 starts on PET-MAD, where later ones have 112."], "adsorption_energy_eV": {"reaction": "CHCNH2(g) → CHCNH2*", "rev-vdW-DF2": -2.63, "r²SCAN+rVV10": -2.66, "optB88-vdW": -2.73, "RPBE": -1.97, "range": "0.76 eV, 30% of their mean size (0.10 eV without RPBE)", "signs": "agree"}, "formation_energy_eV": {"reaction": "2 CH4(g) + NH3(g) → CHCNH2* + 4 H2(g)", "rev-vdW-DF2": 2.47, "r²SCAN+rVV10": 2.92, "optB88-vdW": 2.31, "RPBE": 3.29, "range": "0.98 eV, 36% of their mean size (0.61 eV without RPBE)", "signs": "agree"}, "desorption": {"about": "Whole, by detailed balance with an ideal gas, assuming that every collision sticks with no barrier, on 15 sites a nm². It may react sooner. The adsorbate's atoms vibrate harmonically on a rigid slab, with imaginary modes and those under 50 cm⁻¹ raised to that, which understates the entropy of what is loosely bound.", "°C": [200, 300, 400], "rev-vdW-DF2_zero_point_change_on_adsorbing_eV": 0.09, "free_energy_of_adsorption_at_10_Pa_eV": {"rev-vdW-DF2": [-1.23, -0.95, -0.67], "r²SCAN+rVV10": [-1.26, -0.98, -0.7], "optB88-vdW": [-1.33, -1.05, -0.77], "RPBE": [-0.57, -0.28, -0.01]}, "log10_rate_constant_per_s": {"rev-vdW-DF2": [-9.0, -4.3, -1.0], "r²SCAN+rVV10": [-9.4, -4.6, -1.2], "optB88-vdW": [-10.1, -5.2, -1.7], "RPBE": [-1.9, 1.6, 4.0], "range": [8.2, 6.8, 5.7], "range_without_RPBE": [1.1, 0.9, 0.7]}}, "in_rev-vdW-DF2": {"bonded": "C to 2 Al; C to 1 Al", "bonds_to_the_slab_Å": {"C1–Al(s)": [2.11, 2.13], "C3–Al(s)": [2.08]}, "own_bonds_Å": {"C1–H2": 1.11, "C1–C3": 1.42, "C3–N4": 1.34, "N4–H5": 1.02, "N4–H6": 1.02}, "bader_charge_e": -1.48, "bader_charges_e": {"C1": -1.06, "H2": -0.01, "C3": -0.04, "N4": -1.14, "H5": 0.39, "H6": 0.38}, "work_function_eV": {"clean": 4.09, "with_it": 3.51}, "largest_move_of_a_slab_atom_Å": 0.57, "wavenumbers_cm-1": "62 167 258 291 370 441 455 604 645 816 1021 1095 1240 1360 1598 2878 3383 3516", "poses_and_their_eV_above_it_on_the_structures_mesh": [["C to 2 Al; C to 1 Al", 0.0], ["C to 1 Al (×2); N to 1 Al", 0.04], ["C to 1 Al (×2); N to 1 Al", 0.07]], "structure_Å": "C1 0.00 0.00 1.61; H2 -0.18 0.62 2.52; C3 0.90 -1.09 1.80; N4 1.50 -1.28 2.99; H5 2.20 -2.01 3.11; H6 1.32 -0.68 3.79; Al(s) 1.09 1.06 0.12; Al(s) -1.62 -0.29 0.30; Al(s) 1.36 -2.31 0.19"}, "run_times": ["a search for a fragment's poses with the learned potential PET-MAD (121 atoms): 998 s on 16 vCPUs (Intel Xeon).", "relaxations with a learned potential, and not DFT (121 atoms): 22 s on one shared H100.", "rev-vdW-DF2 relaxation of a slab, 6 runs (115 to 121 atoms): 79 to 314 s each on 16 vCPUs (AMD EPYC, Intel Xeon).", "rev-vdW-DF2 single point on a slab, with a search for lower electronic states, 4 runs (115 to 121 atoms): 61 to 1,314 s each on 16 vCPUs (AMD EPYC, Intel Xeon).", "r²SCAN+rVV10 single point on a slab, with a search for lower electronic states, 2 runs (115 to 121 atoms): 171 to 225 s each on 16 vCPUs (AMD EPYC).", "optB88-vdW single point on a slab, with a search for lower electronic states, 2 runs (115 to 121 atoms): 266 to 272 s each on 16 vCPUs (Intel Xeon).", "RPBE single point on a slab, with a search for lower electronic states, 2 runs (115 to 121 atoms): 43 to 44 s each on 16 vCPUs (AMD EPYC).", "rev-vdW-DF2 force constants of an adsorbate by finite differences in the DFT code (121 atoms): 1,436 s on 16 vCPUs (Intel Xeon)."]}